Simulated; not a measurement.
{"formula": "Y3Mg2Ru", "space_group": "Cmmm", "property": "Bader charges", "method": {"name": "r²SCAN, with Bader's analysis of the density", "program": "our DFT code", "known_error": "In our tests on over 100 crystals, our DFT code's and VASP's mean charges of an element differed by 0.01 e in the median, and by about 0.3 e at most, in perchlorates, where our DFT code's match a calculation with all the electrons."}, "notes": ["Sites are numbered by element in the order of the structure's list, and are given only where an element's atoms differ by 0.05 e or more.", "A Bader charge is not an oxidation state: in a salt it's usually smaller, and in an alloy it also counts how the atoms share the space.", "Our own script averages the atoms' charges, and gives any maximum of the density on a bond between two like atoms of a non-metal or metalloid to those atoms.", "Electrons between the atoms, as in an electride, count as an atom's unless the density has a maximum there."], "values": {"mean_charges_e": {"Y": 1.25, "Mg": -0.3, "Ru": -3.14}, "charges_of_unlike_sites_e": {"Y1": 1.21, "Y2": 1.27, "Mg1": -0.63, "Mg2": 0.35, "Mg3": -0.47}, "mean_basin_volumes_Å3": {"Y": 19.6, "Mg": 25.7, "Ru": 38.9}}, "structure": {"cell": {"a": 5.02, "b": 14.927, "c": 7.964}, "sites": [["Y", "4k", 0, 0, 0.2807], ["Y", "8n", 0, 0.3252, 0.2909], ["Mg", "2b", 0.5, 0, 0], ["Mg", "2c", 0.5, 0, 0.5], ["Mg", "4i", 0, 0.1663, 0], ["Ru", "4j", 0, 0.161, 0.5]], "relaxed_in": "r²SCAN", "starting_structure": "a calculated one from the Alexandria database"}, "ground_state": {"method": "r²SCAN", "program": "our DFT code", "energy_above_hull_meV_per_atom": 11, "magnetic_order": "none"}, "run_times": {"this_property": ["Our DFT code, r²SCAN single point with Bader charges (12 atoms, 320 k-points): 17 s on 16 vCPUs (AMD EPYC)."]}}